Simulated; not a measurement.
{"property": "capture of carriers at a defect's level", "host": "bixbyite In₂O₃", "formula": "In2O3", "space_group": "Ia-3", "defect": "C on a site of O next to Sn on a site of In", "symbol": "C_O–Sn_In", "level": "(+2/+1)", "lies_on": "site 2 of In's 2 kinds (6 O at a mean 2.19 Å in the crystal)", "series": ["Capture at the levels of C_O–Sn_In in bixbyite In₂O₃", "Capture at the (+2/+1) level of C_O in bixbyite In₂O₃, alone and with a neighbouring defect", "Capture at the (+2/+1) level of Sn_In in bixbyite In₂O₃, alone and with a neighbouring defect"], "method": "Every value is calculated by DFT, and not measured, in our plane-wave PAW DFT code. Each is under its method's name: the screened hybrid HSE06; DD-r²SCAN, which is r²SCAN with a share of 1/ε∞ = 0.232 of unscreened exact exchange; the middle-range hybrid HISS; or plain r²SCAN, whose gap is too narrow. The cell has 160 sites, on r²SCAN's lattice, with one mean-value k-point and smooth cutoffs centred on 510 eV (HSE06 and HISS) and 540 eV (DD-r²SCAN and r²SCAN). Each charge's start came from a search of many sites, shapes and spins in r²SCAN and HSE06, on an earlier build. HSE06 relaxed those starts. To find two states that a downhill path joins, one charge's structure is then given the other charge and relaxed. Each method relaxed both states at those spins, and followed each along the line through the minima, with closed shells kept unpolarised. Lower electronic states were searched for at both minima's structures, and not at the other points. The points take a looser SCF tolerance than the default, which moved a test's energy by under 0.2 meV. Where the carrier leaves its orbital on the defect, the difference of the two curves is extended as a straight line. Levels have Kumagai and Oba's correction (Phys. Rev. B 89, 195205), and count from that method's own band edges. The ions beyond the cell are added, as a second vibration that a point charge displaces, to the relaxation energies, Huang–Rhys factors, light, barriers and cross-sections. Cross-sections follow Alkauskas, Yan and Van de Walle (Phys. Rev. B 90, 075202), on each method's anharmonic curves. All take HSE06's electron–phonon coupling with the bands within 26 meV of the edge, uncorrected for the cell's charge, and a point charge's Sommerfeld factor at HSE06's harmonic mean mass. That analysis is by our own code. There is no spin–orbit coupling, dispersion term, vibrational entropy or narrowing of the gap by vibrations.", "lab_check": {"result": "This kind missed most of the marks that were set before it was compared with measurements. Only its levels passed. The figures are HSE06's, mostly for Si, Ge and GaN, and no gate oxide or silicon nitride was checked.", "levels": "Passed in HSE06 and DD-r²SCAN, and missed in the other two. 55 of 57 were found, and missed by 0.13 eV on average (10% of the gap), and by up to 0.67. DD-r²SCAN's missed by 0.13, HISS's by 0.18 and r²SCAN's by 0.28. Differences within a host missed by 0.14 eV, which is 90% of their mean size, though those over 0.2 eV had the right sign in 93% of pairs. The only three in oxides (Ga₂O₃ and ZnO) were all about 0.4 eV too shallow (34 to 71% of their depth). HSE06's gaps of GaN and AlN are 8% too narrow, and the other hybrids' 5 to 16% too wide. Oxides' gaps may be further off.", "relaxation_energies": "Missed. 20 were too large by 0.17 eV on average (53% of the measured mean), as an offset and not a factor, and the other hybrids' were larger still. In GaN about 0.07 eV of that comes from how the measured ones are defined. Changes within a host were good to 28%, and those over 0.1 eV had the right sign in 96% of pairs. Ten phonon energies were 37% too low, largely as they leave out the ions beyond the cell.", "light": "Missed. All 16 energies were too low, by 0.45 eV on average (17%; DD-r²SCAN's missed by 12% and HISS's by 11%) and by up to 1.3 in ZnO, though changes over 0.2 eV within a host all had the right sign. Ten widths in GaN were within 11% on average, but their order was unreliable.", "cross_sections": "Missed badly. 30 of 44 got a value. The 16 that release under three times their relaxation energy were off by a median factor of 10, and by up to 10⁵. The other 14 were off by a median factor of about 6,000, and by up to 10¹⁰ or more, nearly all too low, as were all 7 at attractive centres.", "barriers": "Missed. The cross-sections' own had a value for only 11, which missed by 0.02 eV on average, or as much as their size. Of the 16 classical barriers on the curves, 8 were under 0.1 eV, and the rest were 0.12 to 2.3 eV. So a high barrier or a small cross-section here doesn't show that the real capture is slow."}, "known_error": "A random sample, of 69 levels of 25 defects, was repeated in HSE06 in a cell about twice as large, at one k-point. In gaps over 2 eV the levels moved by 0.3% of the gap on average, the relaxation energies by 1.5% of their mean and the barriers by 5% of theirs. In narrower gaps those were 1.3%, 7% and 27%, the last mostly in a few cases. Cross-sections typically moved under twofold, but at worst by over 10⁵ (in Ge). By the later, fuller set of those repeats, about one in nine distances between the minima, and one in seven Huang–Rhys factors, moved by 10% or more. Searching 26 crossings in all coordinates changed their barriers by about 20% of their mean, and lowered 5 by over 0.1 eV. In a small cell, VASP's HSE06 repeated 172 sums of the two relaxation energies to 0.3% of their mean in the wider gaps, and to 0.5% in the narrower. In one more it ended in another electronic state, and was 55% higher. A barrier that rests on an extended curve is rough. Searching 61 defects again, with three times the random moves, found a lower state at 7 of their 183 stable charges (4%).", "definitions": "Q is the mass-weighted distance along the straight line from the higher charge's minimum (x = 0) to the lower's (x = 1). A charge's relaxation energy is its energy at the other's structure above its own minimum. Its phonon energy is from the cell's curvature along Q about that minimum, and its Huang–Rhys factor counts the phonons in its relaxation. A barrier on the curves is the least classical energy at which the two states meet, with the carrier at its band's edge. Tunnelling or a crossing off the line can make a real activation energy far lower, and a repulsive centre's field adds to it. Marcus's is (released − λ)²/4λ, for the mean relaxation energy λ, where the two are within twofold. A capture is inverted if it releases more than the final charge's relaxation energy. Light's energies are vertical ones, between the level and that band's edge. They're given where they lie in the gap and both charges keep the carrier on the defect, and don't show that it glows. A width is at half height, for a Gaussian. It takes one vibration along the line for all those in the cell, and so is narrower than they would give wherever soft and stiff ones both take part. A cross-section is for direct capture by many phonons alone, into one final structure, and is the coefficient over √(3kT/m), with the density-of-states mass. It leaves out capture through excited or hydrogen-like states, other vibrations, Auger capture and light, so a real one can be far larger. The carrier is taken to be in its band, though many oxides trap holes by themselves. A host's atom between the sites, with an empty site beside it, has sometimes just swung aside by about 1 Å, with its bonds whole. A small v is a vacancy.", "notes_with_values_in_HSE06_unless_they_name_another_method": ["In this host HSE06 traps a hole with no defect, about 0.12 eV from its band's edge. So a defect binds one only by as much as its level is deeper than that.", "Some of these results are doubtful; see the notes after them."], "band_gap_eV": {"HSE06": 2.6, "DD-r²SCAN": 3.52, "HISS": 3.55, "r²SCAN": 1.67}, "level_above_valence_band_eV": {"HSE06": 2.34, "DD-r²SCAN": 2.93, "HISS": 2.93, "r²SCAN": 1.65}, "distance_between_the_minima_u½Å": {"HSE06": 2.53, "DD-r²SCAN": 2.61, "HISS": 2.77, "r²SCAN": 2.4}, "longest_move_of_an_atom_Å": {"HSE06": 0.19, "DD-r²SCAN": 0.21, "HISS": 0.24, "r²SCAN": 0.17}, "part_of_each_relaxation_energy_from_ions_beyond_the_cell_eV": 0.22, "states": [{"charge": 2, "net_spin_μB": 1, "structure_in_HSE06": "One Sn lies on a 6-fold site of In, with 5 O at 2.06 to 2.21 Å and 1 C at 2.21 Å. One C lies 0.84 Å from a 4-fold site of O, with 1 O at 1.39 Å, 2 In at 2.20 to 2.38 Å and 1 Sn at 2.21 Å. Those two atoms are 2.21 Å apart. Of the host's other atoms, these have drawn apart: In–O from 2.23 to 3.24 Å.", "relaxation_energy_eV": {"HSE06": 1.0, "DD-r²SCAN": 1.07, "HISS": 1.12, "r²SCAN": 0.91}, "phonon_energy_meV": {"HSE06": 32, "DD-r²SCAN": 32, "HISS": 31, "r²SCAN": 33}, "Huang_Rhys_factor": {"HSE06": 27.0, "DD-r²SCAN": 29.0, "HISS": 32.0, "r²SCAN": 24.0}}, {"charge": 1, "net_spin_μB": 0, "structure_in_HSE06": "One Sn lies on a 6-fold site of In, with 5 O at 2.07 to 2.21 Å and 1 C at 2.21 Å. One C lies 0.84 Å from a 4-fold site of O, with 1 O at 1.52 Å, 2 In at 2.11 to 2.25 Å and 1 Sn at 2.21 Å. Those two atoms are 2.21 Å apart. Of the host's other atoms, these have drawn apart: In–O from 2.23 to 3.13 Å.", "relaxation_is_a_rough_one_from_an_extended_curve_in": "r²SCAN", "relaxation_energy_eV": {"HSE06": 0.92, "DD-r²SCAN": 1.04, "HISS": 1.16, "r²SCAN": 0.72}, "phonon_energy_meV": {"HSE06": 33, "DD-r²SCAN": 34, "HISS": 34, "r²SCAN": 32}, "Huang_Rhys_factor": {"HSE06": 24.0, "DD-r²SCAN": 27.0, "HISS": 31.0, "r²SCAN": 19.0}}], "electron_capture": {"reaction": "C_O–Sn_In(+2) + e⁻ → C_O–Sn_In(+1)", "centre": "attractive", "energy_released_eV": {"HSE06": 0.27, "DD-r²SCAN": 0.59, "HISS": 0.61, "r²SCAN": 0.02}, "barrier_on_the_curves_eV": {"DD-r²SCAN": 0.06, "HISS": 0.07}, "Marcus's_barrier_eV": {"HSE06": 0.13, "DD-r²SCAN": 0.05, "HISS": 0.06, "r²SCAN": 0.19}, "absorbed_light_that_frees_the_carrier_eV": {"HSE06": 1.27, "DD-r²SCAN": 1.66, "HISS": 1.73, "r²SCAN": 0.94}, "doubts_on_the_cross_section": "The coupling along the line is very weak, as it is where symmetry forbids it, so other vibrations, or a band just past the edge, may carry the capture. With the coupling at C_O–Sn_In(+2) instead, HSE06 gives 3.1e-20 cm², though that coupling may be another orbital's. An attractive centre often captures much faster through its hydrogen-like states.", "direct_multiphonon_cross_section_at_300_K_cm²": {"HSE06": 2.2e-18, "DD-r²SCAN": 6.1e-17, "HISS": 4.2e-17, "r²SCAN": 1.2e-19}, "its_range_among_the_hybrids_in_decades": 1.4, "in_HSE06": {"coupling_eV_per_u½Å": 0.0022, "coupling_taken_at": "C_O–Sn_In(+1)", "Sommerfeld_factor_at_300_K": 14.0, "coefficient_at_300_K_cm³_per_s": 5.6e-11, "cross_section_cm²": {"150 K": 3.4e-19, "450 K": 5.1e-18}, "its_activation_energy_near_300_K_eV": 0.06}}, "hole_capture": {"reaction": "C_O–Sn_In(+1) + h⁺ → C_O–Sn_In(+2)", "centre": "repulsive", "energy_released_eV": {"HSE06": 2.34, "DD-r²SCAN": 2.93, "HISS": 2.93, "r²SCAN": 1.65}, "barrier_rests_on_an_extended_curve_in": "DD-r²SCAN", "Marcus's_barrier_eV": {"HSE06": 0.5, "DD-r²SCAN": 0.83, "HISS": 0.71, "r²SCAN": 0.21}, "emitted_light_eV": {"HSE06": 1.34, "DD-r²SCAN": 1.86, "HISS": 1.81, "r²SCAN": 0.73}, "its_width_at_0_K_eV": {"HSE06": 0.47, "DD-r²SCAN": 0.48, "HISS": 0.48, "r²SCAN": 0.45}, "doubts_on_the_cross_section": "A point charge overstates the repulsion of so heavy or weakly screened a carrier.", "direct_multiphonon_cross_section_at_300_K_cm²": {"HSE06": "under 1e-24", "DD-r²SCAN": "under 1e-24", "HISS": "under 1e-24", "r²SCAN": 9.7e-24}, "in_HSE06": {"coupling_eV_per_u½Å": 0.0085, "coupling_taken_at": "C_O–Sn_In(+1)", "Sommerfeld_factor_at_300_K": 3.1e-06}}, "agreement_between_methods": {"the_level_lies": {"in the gap's upper half": "HSE06, DD-r²SCAN, HISS and r²SCAN"}, "the_lower_barrier_on_the_curves_is": {"the electron's": "HSE06, DD-r²SCAN and HISS", "neither, within 0.05 eV or both too high": "r²SCAN"}, "the_electron's_capture_is": {"not inverted": "HSE06, DD-r²SCAN, HISS and r²SCAN"}, "the_hole's_capture_is": {"inverted": "HSE06, DD-r²SCAN, HISS and r²SCAN"}, "range_of_λ_among_the_hybrids_as_percent_of_its_mean": 17}, "atoms_in_HSE06": {"orbital_that_takes_the_carrier": "By Löwdin's projections at x = 0.5 and one k-point, which can make like atoms differ, it has 42% on C1 (mostly p), 20% on O1 (mostly p), 7% on In1 (mostly p) and 7% on In2 (mostly s), and 2% on the half of the atoms that is furthest from the defect.", "bonds_and_near_distances_that_change_most_Å_from_+2_to_+1": ["In4–O1 2.499 → 2.254", "C1–O1 1.388 → 1.522", "In2–C1 2.377 → 2.254", "In1–C1 2.200 → 2.107", "In1–O1 2.354 → 2.446", "In3–O1 2.265 → 2.191"], "columns": "atom | place at x = 0, in Å from the defect's middle | move to x = 1, in Å | moments at x = 0 and 1, in μB | Bader charges likewise", "nearest_atoms": ["Sn1 | 0.96 -0.10 0.54 | -0.08 0.02 -0.02 | 0.02 0.00 | 2.33 2.29", "C1 | -0.96 0.10 -0.54 | -0.07 0.04 -0.03 | 0.42 0.00 | -0.35 -0.72", "O1 | -1.88 -0.94 -0.42 | -0.17 -0.04 0.08 | 0.24 0.00 | -1.21 -1.19", "O2 | 2.13 -1.52 -0.40 | -0.02 0.01 0.00 | 0.00 0.00 | -1.32 -1.32", "O3 | 0.01 -1.58 1.63 | -0.01 0.00 0.00 | 0.00 0.00 | -1.32 -1.32", "O4 | 2.48 0.66 1.78 | -0.01 -0.01 -0.01 | 0.00 0.00 | -1.31 -1.31", "O5 | 2.03 1.17 -0.88 | -0.01 0.01 -0.01 | 0.00 0.00 | -1.31 -1.31", "In1 | -1.50 -0.26 -2.64 | 0.07 0.00 0.05 | 0.09 0.00 | 1.85 1.75", "O6 | -0.18 1.18 1.92 | 0.00 -0.02 0.08 | 0.04 0.00 | -1.31 -1.32", "In2 | -1.61 2.14 0.49 | -0.02 -0.08 -0.02 | 0.07 0.00 | 1.86 1.79", "O7 | -2.99 0.85 1.59 | -0.04 -0.01 0.08 | 0.02 0.00 | -1.30 -1.31", "In3 | -1.45 -2.91 0.62 | -0.02 0.04 -0.01 | 0.00 0.00 | 1.98 1.98", "In4 | -4.12 -0.62 0.64 | 0.06 -0.02 -0.02 | 0.01 0.00 | 1.97 1.98", "O8 | -2.86 -1.91 1.92 | 0.01 -0.03 0.09 | 0.01 0.00 | -1.30 -1.31"]}, "curves_in_HSE06": {"columns": "x | Q in u½Å | the cell's energy in eV above its own minimum, of C_O–Sn_In(+2) | of C_O–Sn_In(+1). Brackets mark a point that the curve leaves out, as one charge's electrons are changing their state there or before it, and a dash one that wasn't obtained.", "points": ["-2.92 | -7.38 | 3.986 | –", "-1.33 | -3.36 | 1.001 | –", "-0.87 | -2.19 | 0.599 | (1.252)", "0.00 | 0.00 | 0.000 | (0.698)", "0.25 | 0.63 | 0.049 | 0.435", "0.50 | 1.26 | 0.196 | 0.200", "0.75 | 1.89 | 0.439 | 0.051", "1.00 | 2.53 | 0.777 | 0.000", "1.42 | 3.57 | 1.551 | 0.149", "1.83 | 4.61 | 2.582 | 0.616", "2.23 | 5.63 | (3.834) | 1.423", "2.62 | 6.63 | – | 2.634"]}, "host_crystal": {"primitive_cell_Å": ["5.0785 5.0785 5.0785", "5.0785 -5.0785 -5.0785", "-5.0785 5.0785 -5.0785"], "supercell_matrix": [[-1, 1, 0], [-1, -1, -2], [-1, -2, -1]], "nearest_image_Å": 14.4, "means_over_directions_in_r²SCAN": {"optical_permittivity": 4.31, "static_permittivity": 10.5, "mean_longitudinal_optical_phonon_meV": 70}, "masses_of_one_band_and_valley_in_HSE06": {"electron": {"density_of_states": 0.22, "harmonic_mean": 0.22}, "hole": {"density_of_states": 5.0, "harmonic_mean": 4.4}}}, "notes_on_the_results": {"notes_with_values_in_HSE06_unless_they_name_another_method": ["C_O–Sn_In(+1) is never the lowest charge (a negative U), by at least 0.01 eV: +2 and 0 are equal at 2.33 eV from the valence band's edge, though their lowest states and its own aren't all on one kind of site.", "At the other charge's structure C_O–Sn_In(+1) has a lower electronic state than the one whose values are given: by 0.27 eV in HSE06 (net spin 0 μB), 0.30 eV in DD-r²SCAN (net spin 0 μB) and 0.19 eV in HISS (net spin 2 μB).", "In the search for starts this pair at +2 lay above its separated parts at every Fermi level, so there it isn't bound, and would last only while they can't move.", "In HSE06 the curves leave out one or more points at or between the minima, from where the energy or slope breaks from their trend, so barriers beyond that are less sure."]}, "run_times": ["HSE06 relaxation and search for lower electronic states in our DFT code, 3 runs (160 atoms): 26 to 34 s each on one H100.", "HSE06 in our DFT code: both charges' relaxations, the points of both curves, and the searches for lower electronic states (160 atoms): 253 s on one H100.", "HSE06 relaxation of the perfect supercell, and band edges in the primitive cell, in our DFT code (160 atoms): 18 s on one H200.", "HSE06 electron–phonon couplings with the band edges in our DFT code (160 atoms): 267 s on one H100.", "DD-r²SCAN in our DFT code: both charges' relaxations, the points of both curves, and the searches for lower electronic states (160 atoms): 313 s on one H100.", "DD-r²SCAN relaxation of the perfect supercell, and band edges in the primitive cell, in our DFT code (160 atoms): 17 s on one H100.", "HISS in our DFT code: both charges' relaxations, the points of both curves, and the searches for lower electronic states (160 atoms): 405 s on one H100.", "HISS relaxation of the perfect supercell, and band edges in the primitive cell, in our DFT code (160 atoms): 38 s on one H200.", "r²SCAN in our DFT code: both charges' relaxations, the points of both curves, and the searches for lower electronic states (160 atoms): 1,348 s on 32 vCPUs (AMD EPYC 9755).", "r²SCAN relaxation of the perfect supercell, and band edges in the primitive cell, in our DFT code (160 atoms): 28 s on 32 vCPUs (AMD EPYC)."]}